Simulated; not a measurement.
{"formula": "Ca2Rh4GaAs3", "space_group": "P-4m2", "property": "optical response and colour of a metal", "method": {"name": "r²SCAN", "program": "dft", "known_error": "In our tests on 21 metals, its reflectance near 633 nm missed the measured one by 4 percentage points in the median, but by 19 to 28 in copper, TiN and AuAl₂, and in an earlier test by 38 in VN."}, "notes": ["The spectrum is that of independent particles, without local fields or spin–orbit coupling. The free electrons' damping isn't calculated, but taken as 0.1 eV. The transitions between bands are smeared by 0.1 eV, and their lifetimes, which would smooth peaks and dips, are left out.", "A reflectance is a flat surface's at normal incidence, and the colour is that of its mirror reflection in daylight. They and ε are means over polarisations. The film is free-standing and has that mean ε, and the sunlight is AM1.5G. The sphere is far smaller than the wavelength, and a value for a range is a mean over photon energy.", "The lowest plasmon is taken as the first energy at which ε₁ rises through zero with an ε₂ under 2, or under 5 if that zero is sharp. The strongest peak of energy loss can lie far higher. Over 8 eV ε₁ often grazes zero, so the plasmon can be many eV wide, and another zero could have counted. Its energy hasn't been tested against measurement."], "values": {"unscreened_plasma_energy_of_free_electrons_eV": 3.59, "least_unscreened_plasma_energy_over_polarisations_eV": 2.84, "polarisation_of_plasmon_and_onset": "across c", "lowest_plasmon_eV": 15.68, "interband_onset_eV": null, "reflectance_percent": {"450 nm": 45, "550 nm": 53, "633 nm": 58, "650 nm": 58}, "permittivity_at_633_nm": {"ε1": -5.4, "ε2": 14}, "interband_ε2": {"0.5 eV": 64, "0.75 eV": 54, "1 eV": 37, "1.25 eV": 31, "1.5 eV": 20, "2 eV": 13, "3 eV": 8.0, "5 eV": 5.6}, "plasmonic_quality_−ε1/ε2_at_633_nm": 0.38, "colour_CIELAB": {"L*": 78, "a*": 0, "b*": 8, "C*": 8}, "sunlight_absorbed_by_an_opaque_piece_percent": 41, "daylight_through_a_10_nm_film_percent": 34, "width_of_hyperbolic_range_eV": 0.0, "absorption_of_a_small_sphere_in_water_um2_per_um3": {"400 to 700 nm": 24, "700 to 1350 nm": 5.6}, "mean_interband_ε2_from_800_to_2500_nm": 40}, "structure": {"cell": {"a": 4.143, "c": 10.286}, "sites": [["Ca", "2g", 0, 0.5, 0.2529], ["Rh", "1a", 0, 0, 0], ["Rh", "1b", 0.5, 0.5, 0], ["Rh", "2g", 0, 0.5, 0.6324], ["Ga", "1c", 0.5, 0.5, 0.5], ["As", "1d", 0, 0, 0.5], ["As", "2g", 0, 0.5, 0.8651]], "relaxed_in": "r²SCAN", "starting_structure": "a calculated one from the Alexandria database"}, "ground_state": {"method": "r²SCAN", "program": "dft", "energy_above_hull_meV_per_atom": 50, "magnetic_order": "none"}, "notes_on_the_results": {"notes": ["The free electrons' plasma energy is 3.59 eV (3.9 across c and 2.8 along c). The plasmon is given for light polarised across c, where the crystal conducts best. That polarisation's ε₁ first rises through zero at 3.17 eV, but with an ε₂ of 7.2 that is too damped to count as a plasmon. The lowest zero that is sharp, or has little loss, is the plasmon at 15.68 eV.", "Up to 8 eV, the mean ε₂ of the transitions between bands has a local peak of 7.0 at 6.2 eV. For light polarised across c, the ε₂ of the transitions between bands is already over 1 at 0.3 eV, the lowest energy that is looked at, so no onset is given. A clear window, in which it stays under 1 just above the plasmon, is looked for only where the plasmon lies under 5 eV.", "At 633 nm, by axis, ε is −1.8 + 15i across c and −13 + 12i along c. Depending on the polarisation, it reflects 52% across c and 71% along c, a contrast of 20 points by the unrounded values.", "The absorption of a small sphere of it in water has no strong, clear peak between 0.5 and 5 eV. The sphere's plasmon needs ε₁ near −3.5 and a small ε₂.", "From 3.17 eV to 3.56 eV, ε₁ is negative for one polarisation and positive for another, and that is the widest of several such stretches. But to count as hyperbolic it has to be larger in size than ε₂ in both, and no such range is 0.05 eV wide. Within that stretch it comes nearest at 3.35 eV, where ε is 0.96 + 7.0i across c and −0.86 + 6.3i along c."]}, "run_times": {"this_property": ["r²SCAN single point with independent-particle optics (10 atoms, 384 k-points, 192-point k-mesh for the optics, 159 bands, k·p interpolation between the k-points): 1.9 min on 4 vCPUs (AMD EPYC)."]}}